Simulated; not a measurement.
{"formula": "NaLaGa4S8", "space_group": "Fddd", "property": "point defect", "of": {"defect": "Mn on Ga's site", "site": ["Ga", "32h", 0.0855, 0.3047, 0.2501]}, "method": {"name": "r²SCAN supercell at one k-point, searched from several starting structures in PBEsol, corrected for its size, and set against HSE06's band edges", "program": "VASP 6.6.1, with our DFT code for the band edges and the permittivity, and pydefect 0.10.1 for the correction", "known_error": "Twenty-nine levels of Ti to Cu, nearly all in tetrahedral semiconductors, were 0.2 eV from measured ones on average, but both in gaps of over 3.5 eV were 0.8 too high; formation energies were 0.5 eV off for Schottky and Frenkel pairs, nearly all in halides, and a like calculation of neutral oxygen vacancies was 0.8 eV off."}, "notes": ["Only the nearest neighbours are listed, so longer bonds may be left out.", "The remaining notes are on the crystal's structure and ground state.", "The gap in r²SCAN is typically 20 to 30% too narrow, by our tests."], "caution": "Some of these results are doubtful; see the notes after them.", "values": {"stable_charges": null, "transition_levels": null, "formation_energy_with_fermi_level_at_valence_band_top_eV": null, "formation_energy_with_fermi_level_in_mid_gap_eV": null}, "structure": {"origin_choice": 2, "cell": {"a": 12.205, "b": 20.365, "c": 20.518}, "sites": [["Na", "16g", 0.125, 0.125, 0.3719], ["La", "8a", 0.125, 0.125, 0.125], ["La", "8b", 0.125, 0.125, 0.625], ["Ga", "32h", 0.0855, 0.3047, 0.2501], ["Ga", "32h", 0.1244, 0.2612, 0.7522], ["S", "32h", 0.0034, 0.3438, 0.4974], ["S", "32h", 0.0022, 0.0016, 0.0838], ["S", "32h", 0.0042, 0.0019, 0.5834], ["S", "32h", 0.0149, 0.0802, 0.751]], "relaxed_in": "r²SCAN", "starting_structure": "a calculated one from the Materials Project"}, "ground_state": {"method": "r²SCAN", "program": "our DFT code", "energy_above_hull_meV_per_atom": 0, "magnetic_order": "none"}, "notes_on_the_results": {"notes": ["Charges from +4 to −4 were calculated, in a supercell of 56 atoms whose images lie 11.9 Å apart. There, at one mean-value k-point, away from Γ, VASP relaxed 58 defect structures with PBEsol, and then, with r²SCAN, the best at each charge that the defect held. A relaxation stops, often at its first step in the second functional, once it is predicted to gain under 4 meV more in the first or 8 meV in the second, and that gain is counted. One that runs out of steps may have up to 50 meV left. The size correction (after Kumagai and Oba) uses a static permittivity of 9.1 to 11.0 by axis. Of two sites it is on the one that is lowest at a charge of +4, by 0.19 eV in PBEsol. Its other charges were started only there, and on another site its levels may differ.", "The band edges are HSE06's, by our DFT code, 3.2 eV apart. Aligned by the mean electrostatic potential, HSE06's valence-band top lies 0.40 eV below r²SCAN's, and its conduction-band bottom 0.25 eV above r²SCAN's, whose gap is 2.58 eV with the supercell's settings. Unless it is said below, a deep level stays put while those edges move, so its depth changes by that edge's shift.", "The defect's levels aren't settled, since at a charge of −3 and −4 the whole cell rearranged. Started from the same rearrangement, the perfect supercell gains nothing that matters in PBEsol, so the rearrangement is the defect's own, and reaches too far for this cell.", "The study goes on without counting those runs of the defect, so none of the numbers below is settled. That leaves no calculated state at a charge of −3 and −4, though one there may be stable. It may lie far lower, so any formation energy below may be far too high, and any charge beyond those that were calculated is a guess. As the Fermi level rises through the gap, the defect's charge goes from +1 to 0, then −1. (+1/0) lies 0.71 eV above the valence-band top and 2.51 eV below the conduction-band bottom. (0/−1) lies 1.45 eV above the valence-band top and 1.77 eV below the conduction-band bottom.", "At a charge of +1, with three unpaired electrons and 88% of the atoms' spin on one Mn, it has 4 S at 2.20 to 2.22 Å, where Ga had 4 S at 2.25 to 2.30 Å. At a charge of 0, with four unpaired electrons and 94% of the atoms' spin on one Mn, it has 4 S at 2.27 to 2.33 Å, where Ga had 4 S at 2.25 to 2.30 Å. At a charge of −1, with five unpaired electrons and 96% of the atoms' spin on one Mn, it has 4 S at 2.35 to 2.42 Å, where Ga had 4 S at 2.25 to 2.30 Å.", "Formation energy, not settled: 0.40 eV with the Fermi level in mid-gap (−0.15 eV at the valence-band top and −1.21 eV at the conduction-band bottom), under the conditions of growth that favour the defect most, with chemical potentials, counted from the elements at 0 K, of −2.14 eV for Mn and −2.02 eV for Ga, in equilibrium with solid MnS from the Materials Project, solid MnS₂ (structure by analogy), solid NaGaS₂ (structure by analogy) and solid La₃MnGaS₇ from the Materials Project. Where the energy is below zero, the defect would form until it had moved the Fermi level.", "At a charge of 0 the defect can capture an electron from the conduction-band bottom, which frees 1.77 eV. Its luminescence isn't settled, since its levels aren't, so these numbers are only for information. The atoms then move, by 3.4 amu^½ Å in mass-weighted distance, and give 0.63 eV to phonons, so the emission peaks at 1.14 eV. Of that relaxation, 0.19 eV is the correction for the cell's size, mostly for the ions' polarisation beyond it. The motion and its forces are only those within the cell. By the forces that set off that motion, the phonons' mean energy is 33 meV, and so the Huang–Rhys factor is 19. That makes the band 0.34 eV wide at half its height in the cold, and 0.45 eV at 300 K. The two states' parabolas cross 0.51 eV up, which is the classical barrier to capture without light. Any error in HSE06's gap passes into these energies.", "Where Mn has a partly filled d or f shell, its levels are less sure, since r²SCAN misplaces such a shell. Much of the conduction-band bottom lies on La, whose 4f levels r²SCAN misplaces, so the defect's levels are less sure than usual.", "These further numbers aren't settled. States at a charge of −3 and −4 aren't counted, since the whole cell rearranged. If they are counted, then by r²SCAN's own states, at +4, +3, +2, +1, 0, −1, −2, −3 and −4, the uncounted state at a charge of −3 misses being stable by 3.21 eV, and the uncounted state at a charge of −4 misses being stable by 5.12 eV."]}, "run_times": {"this_property": ["Our DFT code, r²SCAN single point (56 atoms, 2×2×2 k-mesh): 27 s on 4 vCPUs (AMD EPYC).", "Our DFT code, HSE06 single point (56 atoms, 4 k-points): 2.7 min on 32 vCPUs (Intel Xeon).", "Our DFT code, r²SCAN single point with band energies (56 atoms, 3×3×3 k-mesh, bands at 4 k-points): 14 s on 16 vCPUs (AMD EPYC).", "Our DFT code, r²SCAN DFPT Γ-point phonons, permittivity and Born charges with their ground state (56 atoms, 16 k-points, further k-points of its own for the field's response): 8.1 min on 16 vCPUs (AMD EPYC).", "pydefect, finite-size charge corrections, 64 runs: 1 to 3 s each on 4 vCPUs, summing to 2.2 min.", "Its runs, timed or not, include those on the perfect crystal, and any on an element, but not those behind its hull of competing phases."]}}